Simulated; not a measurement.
{"formula": "TlMnSbCl6", "space_group": "P312", "property": "effective masses", "method": {"name": "r²SCAN+U+rVV10 without spin–orbit coupling or phonons, as the bare bands' conductivity masses, averaged over each edge's carriers at 300 K", "program": "The DFT code and BoltzTraP2 26.3.1", "known_error": "We have no test on magnets, whose masses depend strongly on the functional and the U."}, "notes": ["A carrier's mass is the harmonic mean over directions.", "The distance to the next band is the least at one k-point, among the states within 0.1 eV of the edge.", "Spin–orbit coupling on its heavy atoms can change the masses markedly.", "The moments are held in their order, which a real crystal may have lost at 300 K. Another order, even of nearly the same energy, can halve or double a heavy mass.", "These masses can depend strongly on the U, and with the same U two codes differed by a quarter in one of our tests. Real carriers in such a crystal may hop as small polarons, which are left out.", "The remaining notes are on the crystal's structure and ground state.", "In our tests on five chlorides and bromides, the gap in r²SCAN with a U was up to 1.5 eV too narrow.", "With spin–orbit coupling a gap in r²SCAN+U+rVV10 is usually too narrow, so it needn't be nearer the real one than the gap without.", "r²SCAN+U+rVV10 can choose the wrong magnetic order, or give one to a crystal that really has none."], "structure": {"cell": {"a": 6.774, "c": 6.724}, "sites": [["Tl", "1a", 0, 0, 0], ["Mn", "1d", "1/3", "2/3", 0.5], ["Sb", "1f", "2/3", "1/3", 0.5], ["Cl", "6l", 0.0131, 0.3805, 0.7218]], "relaxed_in": "r²SCAN+U+rVV10 (U = 1.7 eV on Mn)", "starting_structure": "a calculated one from the Alexandria database"}, "values": {"electron_mass_mₑ": 1.2, "electron_masses_by_direction_mₑ": {"in the ab plane": 1.4, "along c": 0.99}, "electron_density_of_states_mass_mₑ": 2.2, "effective_density_of_conduction_states_at_300_K_per_cm3": 8.5e+19, "distance_to_the_next_conduction_band_of_its_spin_eV": 0.01, "hole_mass_mₑ": 2.4, "hole_masses_by_direction_mₑ": {"in the ab plane": 2.7, "along c": 2.0}, "hole_density_of_states_mass_mₑ": 2.2, "effective_density_of_valence_states_at_300_K_per_cm3": 8.2e+19, "distance_to_the_next_valence_band_of_its_spin_eV": 0.15}, "ground_state": {"method": "r²SCAN+U+rVV10", "program": "dft", "energy_above_hull_meV_per_atom": 52, "magnetic_order": "antiferromagnetic"}, "notes_on_the_results": {"notes": ["The magnetic cell is twice as large as the crystal's primitive cell. That folds the bands, so the next band can be the same one, brought from another wavevector."]}, "run_times": {"this_property": ["r²SCAN+U+rVV10 single point with band energies, 7 runs (18 atoms, 96 k-points, spin-polarised): from 10 s (bands at 1 k-point) to 2.1 min (bands at 263 k-points) on 16 vCPUs, summing to 6.9 min.", "BoltzTraP2, band interpolation and Boltzmann transport (18 atoms, 16 bands, 503 irreducible k-points): 27 s on 4 vCPUs (AMD EPYC).", "Together these used 1.9 vCPU-hours."]}}